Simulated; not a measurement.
{"formula": "C13H19NO3", "space_group": "P2_1", "property": "refractive index and optical absorption", "method": {"name": "r²SCAN+rVV10 by independent particles, moved to HSE06's gap, without excitons, local fields, phonons or spin–orbit coupling", "program": "dft", "known_error": "In our tests on three crystals of molecules or rare-gas atoms the refractive index was 6 to 9% too high, partly because their relaxed cells are denser than the measured ones."}, "notes": ["Local fields, which are strong in a molecule or a molecular ion, would lower the index most along its bonds, and can halve the birefringence, though they hardly changed a carbonate's.", "The onsets rest on HSE06's gap, which is too narrow in such crystals, and leave out excitons, which lower a real edge and so take back much of that error, or reverse it. In our two tests, that gap lay 0.3 and 0.4 eV above the measured edge of absorption.", "Coordinates of k are in the reciprocal axes of the conventional cell.", "The remaining notes are on the crystal's structure and ground state.", "In a crystal of molecules, the gap in r²SCAN+rVV10 was typically 35 to 45% narrower than by G₀W₀ in our tests."], "structure": {"cell": {"a": 6.703, "b": 6.843, "c": 12.481, "beta": 91.95}, "sites": [["C", "2a", 0.0076, 0, 0.164], ["C", "2a", 0.0219, 0.1637, 0.3915], ["C", "2a", 0.0551, 0.215, 0.1907], ["C", "2a", 0.0949, 0.1815, 0.496], ["C", "2a", 0.1214, 0.2473, 0.3059], ["C", "2a", 0.1592, 0.5125, 0.9221], ["C", "2a", 0.1942, 0.9808, 0.7801], ["C", "2a", 0.2722, 0.284, 0.5179], ["C", "2a", 0.2827, 0.6771, 0.8759], ["C", "2a", 0.2916, 0.3574, 0.3301], ["C", "2a", 0.3692, 0.3762, 0.4347], ["C", "2a", 0.4544, 0.7515, 0.9463], ["C", "2a", 0.469, 0.8685, 0.3554], ["H", "2a", -0.0071, 0.4677, 0.0509], ["H", "2a", 0.0189, 0.1127, 0.5615], ["H", "2a", 0.0562, 0.4285, 0.766], ["H", "2a", 0.0705, 0.08, 0.7613], ["H", "2a", 0.1132, 0.5795, 0.6237], ["H", "2a", 0.1423, 0.7785, 0.0991], ["H", "2a", 0.1781, 0.2596, 0.1409], ["H", "2a", 0.2522, 0.9284, 0.7039], ["H", "2a", 0.2435, 0.3756, 0.9291], ["H", "2a", 0.3113, 0.0649, 0.822], ["H", "2a", 0.3453, 0.6204, 0.8012], ["H", "2a", 0.3696, 0.427, 0.2655], ["H", "2a", 0.3548, 0.7964, 0.402], ["H", "2a", 0.4059, 0.7963, 0.0249], ["H", "2a", 0.4363, 0.8461, 0.2704], ["H", "2a", 0.4331, 0.1369, 0.0447], ["H", "2a", 0.4693, 1.0247, 0.3731], ["H", "2a", 0.5055, 0.4579, 0.4496], ["H", "2a", 0.4737, 0.3772, 0.0899], ["O", "2a", 0.0862, 0.5682, 0.023], ["O", "2a", 0.181, 0.9023, 0.1336], ["O", "2a", 0.339, 0.2847, 0.6219], ["N", "2a", 0.1276, 0.8246, 0.849]], "relaxed_in": "r²SCAN+rVV10", "starting_structure": "a measured one from the Crystallography Open Database"}, "values": {"refractive_index_at_long_wavelengths": 1.69, "electronic_permittivity": 2.84, "refractive_index_at_589_nm": 1.71, "refractive_index_at_589_nm_by_polarisation": {"along b": 1.63, "at 19° from a": 1.7, "at 21° from c": 1.8}, "birefringence_at_long_wavelengths": 0.152, "birefringence_at_589_nm": 0.173, "abbe_number": 34, "onset_of_direct_absorption_at_1_per_μm_eV": 4.67, "onset_above_band_gap_eV": 0.15, "onset_of_direct_absorption_at_10_per_μm_eV": 5.08, "direct_absorption_at_589_nm_per_μm": 0, "efficiency_of_an_ideal_solar_cell_0.5_μm_thick_by_direct_absorption_percent": 0.0}, "ground_state": {"method": "r²SCAN+rVV10", "program": "dft", "energy_above_hull_meV_per_atom": 171, "magnetic_order": "none"}, "notes_on_the_results": {"notes": ["Every transition is moved up by 0.98 eV, which makes the least direct gap 4.60 eV, as in HSE06. The band gap in HSE06 is 4.52 eV, and without phonons nothing is absorbed between the two.", "The transition across r²SCAN+rVV10's least direct gap, at the zone-boundary point k = (0.5, 0, 0), is forbidden or nearly so: its Kane energy 2|p|²/m is under 0.01 eV. The first transition at that point whose mean Kane energy is 1 eV or more lies 1.02 eV higher.", "Some polarisation reaches 1 per μm at 4.65 eV, and at 4.79 eV all of them do, a spread of 0.14 eV. The first polarisation lies at 41° from c and the last along b, 90° apart.", "Up to 12 eV, the mean ε₂, smoothed by 0.1 eV, has peaks of 2.6 at 5.4 eV, 3.0 at 5.8 eV and 2.0 at 6.4 eV.", "The remaining notes are on the crystal's structure and ground state.", "Its volume ends 5% smaller than in the measured structure from which it began. The calculation leaves out thermal and zero-point expansion."]}, "run_times": {"this_property": ["HSE06 single point with band energies (72 atoms, 8 k-points, bands at 4 k-points): 32 s on 16 vCPUs (AMD EPYC).", "r²SCAN+rVV10 single point with independent-particle optics (72 atoms, 36 k-points, 18-point k-mesh for the optics, 247 bands, k·p interpolation between the k-points): 30 s on 16 vCPUs (AMD EPYC).", "r²SCAN+rVV10 single point with independent-particle optics (72 atoms, 36 k-points, 1 k-point for the optics, 102 empty bands): 39 s on 16 vCPUs (AMD EPYC).", "Together these used 27 vCPU-minutes."]}}